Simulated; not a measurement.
{"formula": "Lu5Re2O12", "space_group": "C2/m", "property": "orbital make-up of the electronic states", "method": {"name": "r²SCAN, with Löwdin's projections of the states", "program": "our DFT code", "known_error": "In our tests on 61 crystals, our DFT code and VASP agreed within 0.05 eV on a centre and 1 point on a share nine times in ten, but another choice of orbitals often changes a share by 10 to 60% of itself, and typically moves a centre by 0.1 eV, or by 0.3 for an early metal's d and 0.7 for a metal's p."}, "notes": ["Our DFT code projects the states on free atoms' orbitals, made orthogonal by Löwdin's method, and our own script averages over energy, so counts and shares are approximate.", "A shell's centre is the mean energy of the middle 80% of its filled states, over all its element's atoms, and its marks are the means around their 10% and 90% points. Its count includes its share of the bonds, so a formally empty shell has one too.", "What a shell has below the lowest energy that is counted, as in the 2s bands of N, O and F, is left out, so its count can be short.", "Energies are from the valence-band top, and states are counted down to −12 eV. A shell may have gaps between its marks, so its centre is a mean and needn't be a level. Weight in a distant band can pull a mark far out, and the centre too.", "The shares of the highest filled and the lowest empty state are means over any states that are degenerate with them. Those within 0.3 eV can differ, since a flatter band nearby can outweigh that state.", "The rest of the states lies in shells that aren't named, such as most elements' outer s, or in no orbital, as between the atoms. Most metals' empty p shells aren't projected on, so their neighbours' counts and shares take in part of that weight.", "The d shell of Lu is wide enough to take in part of the neighbours' states, so its weight in the filled states can be too high.", "r²SCAN puts Lu's filled 4f levels too high, so their centre is too shallow.", "These states are calculated without spin–orbit coupling, which would split Lu 4f and Re 5d, and could mix or swap the make-up of the band edges.", "The remaining notes are on the crystal's structure and ground state.", "The ground state's band edges weren't searched for again with spin–orbit coupling, so its gap with that may be too wide. The ground state's two gaps alone don't show whether spin–orbit coupling has inverted the bands.", "r²SCAN can choose the wrong magnetic order, or give one to a crystal that really has none."], "caution": "The crystal's structure or ground state is in some doubt; see the notes after the results.", "structure": {"cell": {"a": 12.159, "b": 5.562, "c": 7.366, "beta": 107.9}, "sites": [["Lu", "2a", 0, 0, 0], ["Lu", "4i", 0.3022, 0, 0.1402], ["Lu", "4i", 0.3143, 0, 0.6777], ["Re", "4h", 0, 0.2136, 0.5], ["O", "4i", 0.0028, 0, 0.2919], ["O", "4i", 0.4994, 0, 0.3193], ["O", "8j", 0.1531, 0.2524, 0.0719], ["O", "8j", 0.1669, 0.2543, 0.5873]], "relaxed_in": "r²SCAN", "starting_structure": "a calculated one from the Materials Project"}, "values": {"filled_shells": {"Lu 5d": {"electrons_per_atom": 1.2, "centre_eV": -4.74, "lower_mark_eV": -7.1, "upper_mark_eV": -2.8}, "Lu 4f": {"electrons_per_atom": 14.0, "centre_eV": -3.75, "lower_mark_eV": -4.2, "upper_mark_eV": -3.2}, "Re 5d": {"electrons_per_atom": 4.5, "centre_eV": -5.18, "lower_mark_eV": -8.2, "upper_mark_eV": -0.4}, "O 2p": {"electrons_per_atom": 4.9, "centre_eV": -4.58, "lower_mark_eV": -7.2, "upper_mark_eV": -2.6}}, "shares_within_0.3_eV_of_the_valence_band_top_percent": {"Re 5d": 63, "O 2p": 32, "Lu 5d": 3, "Lu 4f": 1, "the rest": 2}, "shares_within_0.3_eV_of_the_conduction_band_bottom_percent": {"Re 5d": 59, "O 2p": 33, "Lu 5d": 6, "the rest": 3}, "shares_of_the_highest_filled_state_percent": {"Re 5d": 63, "O 2p": 32, "Lu 5d": 2, "the rest": 2}, "shares_of_the_lowest_empty_state_percent": {"Re 5d": 60, "O 2p": 29, "Lu 5d": 10, "the rest": 2}}, "ground_state": {"method": "r²SCAN", "program": "our DFT code", "energy_above_hull_meV_per_atom": 0, "magnetic_order": "antiferromagnetic"}, "notes_on_the_results": {"notes": ["The remaining notes are on the crystal's structure and ground state.", "In r²SCAN, a gap as narrow as this crystal's is often half the real one, or less."]}, "run_times": {"this_property": ["Our DFT code, r²SCAN single point with density of states (38 atoms, 72 k-points, 400-point k-mesh for the density of states, spin-polarised): 5.0 min on 16 vCPUs (AMD EPYC)."]}}